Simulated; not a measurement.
{"formula": "CoS2", "space_group": "Pa-3", "property": "relaxed structure and ground state", "method": {"name": "rVV10", "program": "VASP 6.6.1", "in_general": "The crystal is relaxed with density functional theory in VASP, a plane-wave PAW code, using rVV10, a nonlocal van der Waals functional, with spin. DFT starts from a learned potential's guess (PET-MAD or PET-OMat) where that lies near the starting structure, and from the starting structure too where the guess goes far. A few collinear magnetic orders are tried wherever a moment survives, and the relaxation keeps the starting symmetry unless such an order lowers it. All this is at 0 K, for perfectly ordered crystals, without zero-point energy, spin–orbit coupling or a Hubbard U. VASP gives the energies, forces and stresses, and our own optimiser moves the atoms and the cell, with the stress corrected for the finite cutoff.", "caveats": ["This functional's exchange is a GGA's, which makes a magnetic insulator's gap far too narrow, or closes it. In our test rev-vdW-DF2 gave NiCl₂ 1.0 eV, where HSE06 gave 4.2.", "The ground state's runs didn't search the filling of the open d or f shell, so a state of lower energy, perhaps with a gap, may have been missed."]}, "notes": ["This functional's exchange is a GGA's, which makes a magnetic insulator's gap far too narrow, or closes it. In our test rev-vdW-DF2 gave NiCl₂ 1.0 eV, where HSE06 gave 4.2."], "structure": {"cell": {"a": 5.583}, "sites": [["Co", "4a", 0, 0, 0], ["S", "8c", 0.3885, 0.3885, 0.3885]], "relaxed_in": "rVV10", "starting_structure": "a measured one from the Crystallography Open Database", "before_relaxation": {"space_group": "Pa-3", "cell": {"a": 5.538}, "sites": [["Co", "4a", 0, 0, 0], ["S", "8c", 0.3899, 0.3899, 0.3899]]}}, "values": {"volume_Å3_per_atom": 14.5, "density_g_per_cm3": 4.7, "formation_energy_eV_per_atom": -0.406, "band_gap_eV": 0.0, "magnetic_order": "ferromagnetic", "net_spin_moment_μB_per_formula_unit": 1.0, "largest_atomic_spin_moment_μB": 0.92}, "measured": ["Measured at an unlisted temperature: a = 5.538 Å (Nowack et al., Acta Crystallographica B, 1991; COD 9007682). The relaxed volume is 2.5% larger. In the measured cell, the relaxed fractional coordinates put every atom within 0.02 Å of its measured place."], "notes_on_the_results": {"notes": ["Relaxed CoS₂: space group Pa-3, 12 atoms in the primitive cell, 14.50 Å³ per atom, 4.70 g/cm³", "Neighbours: Co has 6 S at 2.34 Å [CoS₆ octahedron, angles 86 to 94°]. S has 1 S at 2.16 Å and 3 Co at 2.34 Å. The shortest Co–Co distance is 3.95 Å.", "Formation energy: −0.406 eV per atom, from ferromagnetic hcp Co (space group P6_3/mmc) and orthorhombic S₈ (space group Fddd).", "Magnetism: ferromagnetic, with a net moment of 1.00 μB per formula unit (μ₀M = 0.268 T). The moments within atomic spheres, whose radii are about 0.4 of each atom's shortest bond and so grow with it, are Co 0.92 μB.", "This is the lowest state found from 13 collinear starts. On the structure relaxed from parallel spins, rougher runs with fewer k-points give the states these energies in meV per Co, by the share of Co–Co pairs that are opposed: parallel, 0; 1/4 at 3.95 Å and half at 5.58 Å, +33; 1/3 at 3.95 Å and 1/3 at 5.58 Å, +34; half at 3.95 Å and 2/3 at 5.58 Å, +57. With each relaxed and with the full k-points, the best other state of short period (2/3 at 3.95 Å and none at 5.58 Å) lies 51 meV per Co higher. An order that turns over less often, as with two layers up and two down, or unevenly, as with one spin in four, lies closer to parallel spins, at +33 meV per Co in the rougher runs, but isn't counted as the best other state. At least one more order whose period is longer than the shortest in its direction lies closer too, and isn't counted either. The list leaves out further states, from +58 up.", "The Co ions lie on a symmetry axis with their d level partly filled, and no run started from a Jahn–Teller distortion that alternates from ion to ion. So rVV10 could have missed a gap that needs such a distortion, or an order of the orbitals or charges.", "Band gap (rVV10): none, so it is a metal. The density of states at the Fermi level, averaged over about 0.1 eV, is 0.35 per eV per atom. Its spin polarisation is 100%, in favour of the majority spin. It is a half-metal: the minority spin has a gap of 1.38 eV, with the Fermi level 1.16 eV above the gap's lower edge."]}, "run_times": {"this_calculation": ["VASP, rVV10 single point, 8 runs (12 atoms): from 36 s (128 k-points, light settings) to 3.4 min (250 k-points, spin-polarised) on 16 vCPUs, summing to 14 min.", "VASP, rVV10 single point, 9 runs (spin-polarised): from 2.3 min (24 atoms, 64 k-points, light settings) to 6.8 min (48 atoms, 32 k-points, light settings) on 32 vCPUs, summing to 38 min.", "The learned potential PET-OMat, finite-difference Hessian to precondition DFT's relaxation, 3 runs: from 7 s (12 atoms) to 11 s (24 atoms) on 4 vCPUs (AMD EPYC), summing to 28 s.", "VASP, rVV10 relaxation, 2 runs (12 atoms, spin-polarised): 4.2 min (128 k-points, 3 steps) and 10 min (108 k-points, 5 steps) on 16 vCPUs (AMD EPYC).", "VASP, rVV10 relaxation (24 atoms, 64 k-points, spin-polarised, 4 steps): 20 min on 32 vCPUs (AMD EPYC).", "VASP, rVV10 single point with band energies (12 atoms, 250 k-points, bands at 78 k-points, spin-polarised): 5.9 min on 16 vCPUs (AMD EPYC).", "Together these used 40 vCPU-hours."]}}